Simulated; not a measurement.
{"formula": "Cs2Li2TiO4", "space_group": "P-1", "property": "lattice thermal conductivity", "of": {"temperature_K": 300}, "method": {"name": "the phonons' Boltzmann equation with three-phonon, four-phonon and isotope scattering, and wave-like tunnelling between branches, on forces from r²SCAN", "program": "The DFT code, phono3py 4.13 and FourPhonon 1.3, with our own scripts for the force constants", "known_error": "In our test of r²SCAN near 300 K on 7 crystals with such strongly damped phonons, it was typically a factor of 1.4 from the measured value, and mostly too low."}, "notes": ["The crystal is taken as perfectly ordered, and any mixing of its elements on one kind of site, as in a solid solution, would usually lower the conductivity, and greatly if their masses differ widely.", "The conductivity is a mean over directions, for the perfect lattice as it is at 0 K, whether or not that survives to this temperature.", "The force constants were fitted to the forces in 142 randomly displaced supercells, with Born charges found by perturbation theory with r²SCAN.", "The strongest bonds set the cubic forces' share, which says little of a loosely held atom.", "The carriers' medians are weighted by the heat that each mode carries, and that of the free path needn't be the product of the other two. These medians follow whichever modes still carry the heat, so more scattering can raise them.", "Branches are counted from the lowest at each wavevector.", "The phonons' mesh has 405 wavevectors, and a listed mode's share of the heat is that of all its equivalent wavevectors together. The modes nearest Γ also stand for the longer waves that the mesh misses, so their shares, and those of the lowest frequencies, depend on the mesh. The four-phonon rates are sampled at random, so the lifetime and share of a mode that is scattered mostly that way can be far off.", "Tunnelling between branches is in the conductivity, and is left out of the shares of the heat and of the medians.", "An element's sites are numbered in the order in which the structure lists them.", "Wavevectors q are in the reciprocal axes of the conventional cell.", "The remaining notes are on the crystal's structure and ground state.", "In a wide-gap oxide of Ti, V, Nb, Ta, Mo or W, the gap in r²SCAN is typically 0 to 15% below the measured edge of absorption, by our tests."], "caution": "Some of these results are doubtful; see the notes after them.", "values": {"conductivity_W_per_m_K": 1.0, "conductivity_by_axis_W_per_m_K": {"a": 1.2, "b": 1.2, "c": 0.84}, "principal_conductivities_W_per_m_K": [0.81, 1.1, 1.2], "isotopically_pure_conductivity_W_per_m_K": 1.1, "conductivity_in_100_nm_grains_W_per_m_K": 0.9, "conductivity_by_axis_within_one_100_nm_grain_W_per_m_K": {"a": 1.0, "b": 1.0, "c": 0.72}, "frequency_below_which_heat_is_carried_in_100_nm_grains_cm-1": {"50%": 36, "90%": 290}, "percent_of_heat_by_the_lowest_three_branches_in_100_nm_grains": 59, "lattice_thermal_diffusivity_mm2_per_s": 0.54, "isochoric_heat_capacity_MJ_per_m3_K": 1.94, "heat_carriers": {"median_free_path_nm": 15, "median_speed_km_per_s": 2.0, "median_lifetime_ps": 7.1, "percent_of_heat_capacity_that_carries_half_the_heat": 0.49}, "frequency_below_which_heat_is_carried_cm-1": {"50%": 34, "90%": 190}, "percent_of_heat_by_frequency_cm-1": {"0 to 50": 68, "50 to 100": 14, "100 to 150": 6, "150 to 200": 2, "200 to 250": 1, "250 to 300": 2, "300 to 350": 2, "350 to 400": 1, "400 to 450": 1, "over 450": 4}, "percent_of_heat_by_branch": {"1": 23, "2": 23, "3": 21, "4": 2, "5": 1, "6": 2, "7 to 54": 28}, "modes_that_carry_the_most_heat": [{"branch": 1, "at": "q = (0, 0, 1/5)", "equivalent_wavevectors": 2, "frequency_cm-1": 15, "speed_km_per_s": 3.1, "lifetime_ps": 26, "percent_of_heat": 4.4}, {"branch": 3, "at": "q = (1/9, 0, 0)", "equivalent_wavevectors": 2, "frequency_cm-1": 29, "speed_km_per_s": 4.1, "lifetime_ps": 16, "percent_of_heat": 4.0}, {"branch": 3, "at": "q = (0, 1/9, 0)", "equivalent_wavevectors": 2, "frequency_cm-1": 27, "speed_km_per_s": 3.9, "lifetime_ps": 13, "percent_of_heat": 3.1}, {"branch": 3, "at": "q = (0, 0, 1/5)", "equivalent_wavevectors": 2, "frequency_cm-1": 23, "speed_km_per_s": 3.4, "lifetime_ps": 16, "percent_of_heat": 3.0}, {"branch": 2, "at": "q = (1/9, 0, 0)", "equivalent_wavevectors": 2, "frequency_cm-1": 15, "speed_km_per_s": 2.5, "lifetime_ps": 28, "percent_of_heat": 2.7}, {"branch": 3, "at": "q = (1/9, 0, 1/5)", "equivalent_wavevectors": 2, "frequency_cm-1": 36, "speed_km_per_s": 3.7, "lifetime_ps": 9.3, "percent_of_heat": 2.1}, {"branch": 2, "at": "q = (0, 1/9, 0)", "equivalent_wavevectors": 2, "frequency_cm-1": 14, "speed_km_per_s": 2.4, "lifetime_ps": 23, "percent_of_heat": 1.9}, {"branch": 3, "at": "q = (1/9, 1/9, 0)", "equivalent_wavevectors": 2, "frequency_cm-1": 36, "speed_km_per_s": 3.5, "lifetime_ps": 11, "percent_of_heat": 1.8}], "heat_capacity_weighted_anharmonic_linewidth_percent_of_frequency": 5.6, "cubic_forces_at_classical_thermal_displacements_percent_of_harmonic": 19, "four_phonon_percent_of_heat_carrying_phonons_scattering": 16, "tunnelling_percent_of_conductivity": 28}, "structure": {"cell": {"a": 5.795, "b": 5.903, "c": 9.387, "alpha": 83.46, "beta": 74.31, "gamma": 86.66}, "sites": [["Cs", "2i", 0.0308, 0.1474, 0.2831], ["Cs", "2i", 0.2831, 0.7262, 0.0147], ["Li", "2i", 0.1932, 0.5846, 0.4248], ["Li", "2i", 0.4299, 0.1793, 0.4402], ["Ti", "2i", 0.36, 0.3189, 0.7099], ["O", "2i", 0.13, 0.3619, 0.6047], ["O", "2i", 0.2389, 0.2047, 0.8987], ["O", "2i", 0.4038, 0.8626, 0.4021], ["O", "2i", 0.4767, 0.4265, 0.291]], "relaxed_in": "r²SCAN", "starting_structure": "a calculated one from the Materials Project"}, "ground_state": {"method": "r²SCAN", "program": "dft", "energy_above_hull_meV_per_atom": 0, "magnetic_order": "none"}, "notes_on_the_results": {"notes": ["The direction of the lowest principal value lies 10° from the normal to a and b.", "The conductivity would be 15% higher without four-phonon scattering, and unchanged in the relaxation-time approximation.", "Our own correction for the longest sound waves, which phono3py's mesh samples poorly, gives 13% of the conductivity.", "The grains' walls are taken to scatter every phonon. The conductivity in grains includes 0.29 W/(m K) of tunnelling, which was calculated again with the walls' scattering added to the modes' widths. The values by axis within one grain include tunnelling.", "Tunnelling isn't calculated again for the mean values without four-phonon scattering and with one isotope of each element, but is held at 0.29 W/(m K).", "By the fitted force constants, the lowest optical mode at Γ is 49 cm⁻¹, with 93% of its kinetic energy on Cs (89% on Cs2); and the lowest mode of the waves that double the cell, at q = (1/2, 1/2, 0), is 27 cm⁻¹, with 88% of its kinetic energy on Cs (80% on Cs2). Under 40 cm⁻¹ the fit can be off by tens of cm⁻¹, and can hide a weak instability. A mode can be low because its atoms are heavy, so these shares needn't show which atom is held most loosely.", "At 300 K its phonons are strongly damped. Heat then also shifts their frequencies, which is left out, and can change the value by a third or more.", "A separate calculation of its harmonic spectrum, by frozen waves, found no imaginary mode at its own wavevectors."]}, "run_times": {"this_property": ["Drawing of randomly displaced supercells: 3 s on 4 vCPUs (AMD EPYC).", "r²SCAN single point, 24 runs: from 13 s (54 atoms, 3 k-points) to 22 s (54 atoms, 4 k-points) on 4 vCPUs (AMD EPYC), summing to 6.8 min.", "r²SCAN single point, 122 runs: from 7 s (54 atoms, 6 k-points) to 21 s (90 atoms, 4 k-points) on 16 vCPUs, summing to 24 min.", "r²SCAN DFPT permittivity and Born charges with their ground state (18 atoms, 36 k-points, further k-points of its own for the field's response): 16 s on 16 vCPUs (AMD EPYC).", "phono3py and FourPhonon, phonon Boltzmann transport with three-phonon scattering and randomly sampled four-phonon processes, after a fit of force constants to given forces (18 atoms, 405 three-phonon q-points): 14 min on 16 vCPUs (AMD EPYC).", "Together these used 10 vCPU-hours."]}}